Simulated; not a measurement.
{"formula": "CaFe4(PO4)4", "space_group": "P1", "property": "magnetic ground state among collinear orders", "method": {"name": "r²SCAN+U (U = 2.5 eV on Fe)", "program": "dft", "known_error": "On oxides and halides with a U in our tests, it told rightly whether a magnet has a net moment or is an antiferromagnet in 158 of 184, missed measured ordered moments by 0.3 μB on average, and gave an order to 10 of 11 that really have none. Its competing phases and elements may have used one too. Put on one zero, their energies agreed within 0.13 meV per atom in nine of ten, but about one magnetic run in fifty ended in another state."}, "notes": ["The moments are spins alone, and a site's is that within a sphere whose radius is about 0.4 of its atom's shortest bond.", "A label such as Fe1 counts that element's sites, in the structure's order.", "In our tests on oxides, the gap in r²SCAN with a U missed measured ones by 0.5 eV on average, and was about as often too wide as too narrow."], "caution": "Some of these results are doubtful; see the notes after them.", "values": {"magnetic_order": "ferrimagnetic", "kind_of_order_is_decided_in_this_method": true, "net_moment_μB_per_formula_unit": 0.0, "site_moments_μB": {"Fe1": 3.32, "Fe2": -3.85, "Fe3": 3.84, "Fe4": -3.34, "O2": -0.11, "O4": 0.03, "O5": -0.11, "O6": -0.11, "O7": -0.03, "O8": 0.11, "O9": 0.03, "O10": 0.12, "O11": -0.1, "O13": 0.11, "O16": 0.11}, "list_of_orders": [{"order": "spins opposed in none of the Fe1–Fe4 pairs at 3.86 Å, none at 4.18 Å and all of the Fe2–Fe3 pairs at 4.53 Å", "energy_meV_per_magnetic_atom": -11.2}, {"order": "the ground state's order (spins opposed in all of the Fe1–Fe4 pairs at 3.86 Å, all at 4.18 Å and all of the Fe2–Fe3 pairs at 4.53 Å)", "energy_meV_per_magnetic_atom": -10.9}, {"order": "spins opposed in none of the Fe1–Fe4 pairs at 3.86 Å, all at 4.18 Å and none of the Fe2–Fe3 pairs at 4.53 Å", "energy_meV_per_magnetic_atom": -10.7}, {"order": "parallel spins", "energy_meV_per_magnetic_atom": 0}]}, "structure": {"cell": {"a": 5.371, "b": 8.455, "c": 8.719, "alpha": 93.58, "beta": 93.69, "gamma": 102.97}, "sites": [["Ca", "1a", -0.0054, -0.0029, -0.0012], ["Fe", "1a", 0.2915, 0.6819, 0.0133], ["Fe", "1a", 0.3842, 0.2408, 0.4971], ["Fe", "1a", 0.7477, 0.7901, 0.5145], ["Fe", "1a", 0.7084, 0.3201, 0.0139], ["P", "1a", 0.1943, 0.3231, 0.1717], ["P", "1a", 0.2482, 0.852, 0.3388], ["P", "1a", 0.7403, 0.6687, 0.8386], ["P", "1a", 0.884, 0.1785, 0.6746], ["O", "1a", 0.0284, 0.7482, 0.8577], ["O", "1a", 0.1674, 0.2538, 0.6548], ["O", "1a", 0.1601, 0.4764, 0.0969], ["O", "1a", 0.1737, 0.8458, 0.1658], ["O", "1a", 0.3004, 0.0281, 0.4086], ["O", "1a", 0.325, 0.3682, 0.3361], ["O", "1a", 0.3512, 0.2256, 0.0761], ["O", "1a", 0.4889, 0.7829, 0.3579], ["O", "1a", 0.6107, 0.7915, 0.9272], ["O", "1a", 0.6435, 0.6485, 0.6661], ["O", "1a", 0.7182, 0.2749, 0.5876], ["O", "1a", 0.6636, 0.5065, 0.9074], ["O", "1a", 0.8209, 0.9992, 0.6102], ["O", "1a", 0.8423, 0.1802, 0.846], ["O", "1a", 0.922, 0.2115, 0.1684], ["O", "1a", 1.0317, 0.7477, 0.4204]], "relaxed_in": "r²SCAN+U (U = 2.5 eV on Fe)", "starting_structure": "a calculated one from the Alexandria database"}, "ground_state": {"method": "r²SCAN+U", "program": "dft", "energy_above_hull_meV_per_atom": 74}, "notes_on_the_results": {"notes": ["By their coarse meshes of k-points, the list's energies can be several meV off.", "The crystal's relaxation moved far from the starting structure.", "Its opposed Fe moments are equal, as in an antiferromagnet, and it counts as ferrimagnetic only because no symmetry relates their sites. Spins are opposed in all of the Fe1–Fe4 pairs at 3.86 Å and in all at 4.18 Å.", "No state is clearly lower than this one, of those found from 37 collinear starts. The list's distances and energies, per Fe, are from rougher runs with fewer k-points, on the structure relaxed from parallel spins. With the full k-points, and relaxed only where that promised a gain, this state lies 10.9 meV per Fe below parallel spins. Relaxing this order promised next to no gain, so its structure is the one to which the parallel start relaxed. The list leaves out further states, from −10.5 up.", "The electrons with a U may settle in several states, and this is the lowest that a search found in this cell."]}}